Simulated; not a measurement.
{"material": "amorphous SiO₂/largely crystalline HfO₂ with an oxide layer of 75% Na and 25% Ga", "family": "dipole layers between amorphous silica and largely crystalline hafnia", "design": {"dopant": "Ga", "codopant": "Na", "share": 75}, "added_cations_1e14_per_cm2": {"Ga": 1.81, "Na": 5.44}, "method": "Learned potentials made this structure. NEP89 quenched the two films, and PET-MAD relaxed them, and then, with every mass set to 25 u, melted the middle of the stack at 5000 K, held it at 3200 K for 4.5 ps, cooled it to 1400 K in 9 ps and then to 100 K, and relaxed it. r²SCAN at 500 eV (PAW, Γ point, dipole correction) then relaxed it for up to 12 steps, towards 0.12 eV/Å. Atoms tagged 0 stayed where the potentials put them, and those tagged 2 moved as one body. The undoped stacks' and crystalline oxides' values were calculated beforehand in the DFT code, with the same PAW files. A threshold shift is the vacuum step of a blank, which is the same stack with a layer of HfO₂, less this stack's.", "check_against_measurements": "This method missed its check: for six elements, differences between mean shifts were 0.32 V off, where 0.25 was allowed and predicting no change gives 0.44. That supports a large change's direction, and not its size. The other quantities are unchecked. No measured shift was compared for Ga. No measured shift was compared for Na.", "limits": "There is no silicon channel, gate metal or fixed charge, and the layer was put at the interface by hand. The potentials have no explicit long-range electrostatics. PET-MAD's energies favour large dipoles more than r²SCAN's do, so it probably exaggerates differences between layers. The slab's free faces can set its gap. The melt's height is fixed by an assumed volume for each oxide, which the added thickness mostly repeats.", "note": "This is one small glass. Its step scatters from glass to glass by 0.6 to 1.2 V, depending on the layer, so only the mean of many is a prediction. A state's shares are as the DFT code divides it among the atoms, and another division would give other shares.", "zero_of_the_shifts": "The blank only adds HfO₂ to HfO₂, which should shift nothing, yet its vacuum step lies 0.26 ± 0.05 V from that of the stack with no layer, for an unknown cause. So the zero of these shifts is unsure by about that much, and those from the blank were mostly more negative than the measured ones.", "threshold_shift_of_all_cells_V": {"mean": -1.174, "standard_error": 0.081, "cells": 125, "mean_from_the_stack_with_no_layer": -0.91}, "r2SCAN": {"vacuum_step_hafnia_less_silica_eV": -0.713, "slab_gap_eV": 4.012, "highest_filled_state_shares": {"O": 0.95, "Si": 0.0, "Hf": 0.05, "Na": 0.0, "Ga": 0.0}, "lowest_empty_state_shares": {"O": 0.43, "Si": 0.0, "Hf": 0.56, "Na": 0.0, "Ga": 0.0}, "threshold_shift_V": -0.812, "largest_force_left_eV_per_angstrom": 0.087, "dopants": {"Ga": {"effective_coordination_number": 4.34, "oxygen_bond_angstrom": 1.899, "share_of_its_oxygens_on_Si": 0.43, "share_of_its_oxygens_on_Hf": 0.57}, "Na": {"effective_coordination_number": 4.17, "oxygen_bond_angstrom": 2.327, "share_of_its_oxygens_on_Si": 0.38, "share_of_its_oxygens_on_Hf": 0.69}}, "Si_O_Si_bridges": 44, "oxygens_on_one_Si": 8, "O_O_bonds": 0}, "structure_from_the_learned_potentials": {"cell_angstrom": [10.5, 10.5, 28.0], "elements": "O Si Si O O O Si O O O O Si O Si Si O Si Si O O O Si Si O O O O O O O O O Si O O O Si Si O O O Si O O O O Si O Si O Si O O O O Si O O Si Si O O Si Si O O Si O Si O O O Hf O O Hf O O Hf O O O Hf Hf Hf O O Hf O O Hf O O Hf O O O Hf O O O O O O Hf Hf O O O O O O O O O O O Hf Hf O O O O O O Hf Hf O O Hf O O Hf Hf Hf O O O O Hf O Hf Hf Hf Na Na Na Na O O O O Na O Ga Ga O Na", "tags": "11011110011110101111101110110111100101000000001100000110011111001001000012212211222112212211122211111112211121121222122111212212221122222111122111111111111111", "positions_angstrom": [[1.315, 2.341, 9.457], [1.573, 7.797, 9.226], [0.545, 3.571, 8.735], [0.821, 2.391, 12.098], [9.685, 1.16, 10.338], [7.068, 4.438, 12.516], [1.918, 2.053, 13.331], [4.433, 6.752, 5.148], [5.133, 9.379, 5.644], [6.205, 8.849, 9.64], [4.832, 5.482, 9.388], [0.052, 5.887, 10.897], [5.696, 0.496, 15.964], [8.955, 9.348, 6.785], [4.356, 0.494, 12.161], [5.259, 4.156, 5.204], [7.47, 8.054, 10.316], [6.37, 0.958, 14.561], [8.587, 9.251, 10.464], [0.152, 4.561, 9.942], [9.084, 5.592, 11.571], [8.358, 6.497, 8.038], [2.019, 9.304, 11.717], [6.868, 6.978, 11.416], [1.997, 3.426, 14.17], [4.256, 7.725, 7.585], [8.379, 6.902, 9.576], [1.021, 6.011, 12.169], [6.817, 6.023, 7.962], [3.358, 1.746, 12.544], [8.878, 1.309, 17.154], [7.846, 0.189, 14.582], [5.887, 10.455, 9.37], [9.848, 2.943, 7.761], [9.446, 10.3, 7.999], [5.574, 0.439, 13.219], [4.066, 5.213, 5.582], [0.714, 1.517, 10.727], [5.896, 3.523, 7.614], [5.955, 1.586, 5.689], [10.474, 4.151, 5.471], [6.244, 3.152, 6.068], [1.408, 8.662, 7.822], [2.59, 8.597, 5.581], [10.284, 9.016, 5.859], [8.441, 7.936, 7.358], [7.478, 5.424, 11.302], [1.484, 0.175, 11.045], [6.064, 0.06, 6.302], [7.864, 3.404, 5.882], [1.165, 8.214, 6.288], [2.559, 4.74, 5.134], [1.379, 4.453, 7.638], [7.315, 0.739, 9.424], [3.452, 9.66, 12.448], [1.242, 4.994, 6.086], [0.971, 6.608, 6.117], [2.434, 6.45, 9.019], [6.307, 4.192, 13.96], [8.799, 0.093, 9.516], [4.908, 0.482, 10.59], [7.094, 4.486, 9.985], [9.262, 3.897, 6.546], [3.867, 6.323, 8.375], [2.436, 8.541, 10.351], [5.434, 0.229, 7.802], [4.122, 8.143, 5.987], [0.235, 7.197, 9.909], [6.134, 4.733, 8.676], [9.126, 5.378, 7.188], [7.634, 10.082, 6.145], [3.843, 5.244, 7.181], [5.748, 0.523, 18.056], [5.595, 7.704, 21.049], [5.594, 10.428, 20.855], [9.024, 10.326, 18.691], [9.094, 7.704, 21.047], [7.346, 5.218, 22.81], [10.244, 1.092, 15.57], [7.335, 0.987, 19.278], [9.097, 10.427, 20.856], [0.344, 2.777, 22.86], [9.094, 3.925, 22.437], [9.135, 5.629, 18.588], [9.655, 2.782, 18.387], [3.844, 5.219, 22.81], [9.092, 2.454, 21.047], [0.663, 4.056, 15.616], [3.844, 8.027, 22.862], [7.344, 2.776, 22.866], [0.467, 7.994, 17.142], [3.451, 6.904, 19.209], [9.954, 9.556, 16.193], [9.096, 9.174, 22.439], [0.345, 8.026, 22.862], [0.345, 10.469, 22.813], [9.535, 4.412, 16.94], [2.21, 5.213, 18.737], [5.569, 5.611, 17.611], [2.182, 9.039, 17.482], [7.917, 3.904, 18.807], [0.495, 4.024, 19.082], [9.005, 6.954, 16.889], [0.343, 5.219, 22.81], [2.095, 3.924, 22.437], [8.082, 8.934, 15.55], [3.684, 3.912, 19.002], [6.527, 7.723, 15.818], [7.344, 10.467, 22.813], [3.895, 0.586, 19.047], [5.684, 2.497, 17.764], [9.096, 5.178, 20.853], [2.002, 5.051, 16.764], [2.095, 10.427, 20.855], [5.595, 5.178, 20.854], [5.595, 2.453, 21.05], [10.299, 8.927, 18.798], [5.595, 3.925, 22.437], [7.344, 6.589, 21.337], [7.492, 6.693, 19.193], [0.075, 1.205, 19.243], [10.197, 5.39, 14.416], [2.095, 2.453, 21.048], [7.237, 4.94, 15.077], [3.845, 2.777, 22.863], [3.844, 1.338, 21.338], [5.673, 4.11, 18.86], [7.345, 8.026, 22.864], [2.094, 5.178, 20.854], [2.095, 9.174, 22.438], [0.472, 6.541, 18.903], [4.959, 8.943, 18.212], [0.344, 6.588, 21.336], [5.595, 9.175, 22.439], [0.343, 1.338, 21.337], [2.094, 7.705, 21.046], [3.844, 10.468, 22.814], [0.769, 2.298, 16.79], [7.493, 9.355, 17.631], [3.156, 9.083, 19.094], [1.047, 8.646, 12.775], [7.344, 1.339, 21.339], [3.844, 6.589, 21.336], [6.273, 7.511, 17.75], [3.062, 4.881, 12.616], [9.43, 3.671, 12.805], [4.104, 5.307, 15.857], [2.491, 9.311, 14.772], [8.954, 7.65, 14.232], [1.394, 0.833, 14.267], [9.713, 2.7, 14.711], [1.191, 7.498, 15.325], [2.29, 2.024, 18.451], [4.811, 4.635, 13.919], [0.361, 7.134, 13.71], [8.66, 6.026, 15.227], [6.535, 2.572, 14.377], [7.514, 3.128, 16.374]]}, "structure_after_r2SCAN": {"cell_angstrom": [10.5, 10.5, 28.0], "elements": "O Si Si O O O Si O O O O Si O Si Si O Si Si O O O Si Si O O O O O O O O O Si O O O Si Si O O O Si O O O O Si O Si O Si O O O O Si O O Si Si O O Si Si O O Si O Si O O O Hf O O Hf O O Hf O O O Hf Hf Hf O O Hf O O Hf O O Hf O O O Hf O O O O O O Hf Hf O O O O O O O O O O O Hf Hf O O O O O O Hf Hf O O Hf O O Hf Hf Hf O O O O Hf O Hf Hf Hf Na Na Na Na O O O O Na O Ga Ga O Na", "tags": "11011110011110101111101110110111100101000000001100000110011111001001000012212211222112212211122211111112211121121222122111212212221122222111122111111111111111", "positions_angstrom": [[1.37, 2.352, 9.375], [1.615, 7.804, 9.211], [0.545, 3.571, 8.735], [0.95, 2.386, 12.006], [9.772, 1.143, 10.332], [7.182, 4.434, 12.426], [2.154, 2.196, 13.156], [4.433, 6.752, 5.148], [5.133, 9.379, 5.644], [6.273, 8.862, 9.611], [4.834, 5.482, 9.389], [0.134, 5.922, 10.86], [5.918, 0.562, 15.863], [8.955, 9.348, 6.785], [4.474, 0.589, 12.058], [5.259, 4.156, 5.204], [7.521, 8.073, 10.319], [6.526, 1.044, 14.441], [8.638, 9.261, 10.466], [0.168, 4.569, 9.932], [9.177, 5.651, 11.56], [8.358, 6.497, 8.038], [2.16, 9.375, 11.592], [6.932, 7.0, 11.422], [2.232, 3.602, 13.922], [4.256, 7.725, 7.585], [8.399, 6.893, 9.575], [1.192, 6.079, 12.046], [6.817, 6.023, 7.962], [3.541, 1.903, 12.302], [9.358, 1.447, 17.001], [7.985, 0.286, 14.361], [5.961, 10.466, 9.332], [9.848, 2.943, 7.761], [9.446, 10.3, 7.999], [5.66, 0.536, 13.143], [4.066, 5.213, 5.582], [0.818, 1.514, 10.647], [5.896, 3.523, 7.614], [5.955, 1.586, 5.689], [10.474, 4.151, 5.471], [6.244, 3.152, 6.068], [1.408, 8.662, 7.822], [2.59, 8.597, 5.581], [10.284, 9.016, 5.859], [8.441, 7.936, 7.358], [7.578, 5.46, 11.251], [1.677, 0.21, 10.828], [6.064, 0.06, 6.302], [7.864, 3.404, 5.882], [1.165, 8.214, 6.288], [2.559, 4.74, 5.134], [1.379, 4.453, 7.638], [7.381, 0.756, 9.385], [3.57, 9.753, 12.35], [1.242, 4.994, 6.086], [0.971, 6.608, 6.117], [2.423, 6.428, 8.988], [6.49, 4.283, 13.91], [8.853, 0.098, 9.519], [5.001, 0.538, 10.507], [7.147, 4.509, 9.946], [9.262, 3.897, 6.546], [3.867, 6.323, 8.375], [2.572, 8.517, 10.282], [5.434, 0.229, 7.802], [4.122, 8.143, 5.987], [0.257, 7.237, 9.868], [6.134, 4.733, 8.676], [9.126, 5.378, 7.188], [7.634, 10.082, 6.145], [3.843, 5.244, 7.181], [6.151, 0.681, 17.928], [6.046, 7.908, 20.796], [6.045, 10.631, 20.602], [9.508, 10.448, 18.48], [9.546, 7.907, 20.794], [7.798, 5.421, 22.557], [10.764, 1.229, 15.482], [7.842, 1.204, 19.045], [9.548, 10.631, 20.603], [0.795, 2.981, 22.607], [9.546, 4.128, 22.184], [9.568, 5.785, 18.366], [9.963, 2.941, 18.315], [4.295, 5.422, 22.557], [9.544, 2.657, 20.794], [0.991, 4.223, 15.452], [4.295, 8.23, 22.609], [7.796, 2.98, 22.613], [0.892, 8.128, 16.879], [3.844, 7.092, 18.932], [10.313, 9.686, 15.976], [9.547, 9.378, 22.186], [0.796, 8.23, 22.609], [0.797, 10.672, 22.56], [9.864, 4.464, 16.792], [2.61, 5.389, 18.506], [5.954, 5.802, 17.415], [2.674, 9.15, 17.099], [8.257, 4.107, 18.687], [0.858, 4.218, 18.864], [9.471, 7.074, 16.685], [0.795, 5.422, 22.557], [2.547, 4.128, 22.184], [8.416, 9.123, 15.362], [4.08, 4.094, 18.756], [6.943, 7.818, 15.679], [7.796, 10.67, 22.56], [4.284, 0.774, 18.832], [6.129, 2.639, 17.562], [9.548, 5.381, 20.6], [2.3, 5.33, 16.537], [2.547, 10.63, 20.602], [6.047, 5.382, 20.601], [6.047, 2.657, 20.797], [10.971, 9.206, 18.543], [6.047, 4.128, 22.184], [7.796, 6.793, 21.084], [7.939, 6.895, 18.965], [0.531, 1.391, 19.027], [10.435, 5.533, 14.312], [2.547, 2.656, 20.795], [7.541, 5.006, 14.934], [4.296, 2.981, 22.61], [4.296, 1.541, 21.085], [6.087, 4.272, 18.626], [7.797, 8.229, 22.611], [2.545, 5.381, 20.601], [2.546, 9.377, 22.185], [0.876, 6.74, 18.708], [5.339, 9.126, 18.067], [0.795, 6.792, 21.083], [6.047, 9.378, 22.186], [0.795, 1.542, 21.084], [2.546, 7.908, 20.793], [4.296, 10.672, 22.561], [1.277, 2.487, 16.589], [7.914, 9.51, 17.461], [3.472, 9.27, 18.813], [1.089, 8.774, 12.568], [7.795, 1.542, 21.086], [4.296, 6.793, 21.083], [6.638, 7.682, 17.616], [3.331, 5.058, 12.492], [9.532, 3.663, 12.732], [4.412, 5.822, 15.687], [2.986, 9.483, 14.706], [9.222, 7.8, 14.048], [1.82, 0.945, 14.123], [10.077, 2.746, 14.591], [1.594, 7.669, 15.051], [2.709, 2.247, 18.257], [5.024, 4.816, 13.898], [0.59, 7.256, 13.558], [8.874, 6.209, 15.049], [6.687, 2.662, 14.294], [8.006, 3.144, 16.099]]}, "run_times": ["melt and quench of 2 cells with the learned potential PET-MAD, 64 runs (158 atoms): 2,685 to 6,241 s each on 4 vCPUs (AMD EPYC, Intel Xeon).", "r²SCAN relaxation, 125 runs (158 atoms): 138 to 780 s each on 16 vCPUs (AMD EPYC, Intel Xeon).", "HSE06 single point, 4 runs (158 atoms): 514 to 1,085 s each on 16 vCPUs (AMD EPYC, Intel Xeon)."]}